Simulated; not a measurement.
{"formula": "TaRu2", "space_group": "Cmmm", "property": "electric field gradients and quadrupole couplings", "method": {"name": "r²SCAN", "program": "dft", "known_error": "In our tests on 74 crystals, 83 quadrupole couplings of various elements lay typically 10% from the measured ones, and within 25% four times in five, though small ones can be far off."}, "notes": ["The gradients are for atoms at rest. Vzz is the tensor's principal value of largest size. A coupling is the size of eQVzz/h, for the isotope's tabulated quadrupole moment Q (Stone, IAEA, INDC(NDS)-0833, 2021). A site's number counts its element's sites in the structure's order.", "Spin–orbit coupling is left out, which can move the gradients at and beside Ta. In our tests it moved some heavy elements' by next to nothing, and Bi's in Bi₂Se₃ by over half."], "caution": "Some of these results are doubtful; see the notes after them.", "structure": {"cell": {"a": 3.908, "b": 12.121, "c": 3.788}, "sites": [["Ta", "4i", 0, 0.3461, 0], ["Ru", "2a", 0, 0, 0], ["Ru", "2c", 0.5, 0, 0.5], ["Ru", "4j", 0, 0.1641, 0.5]], "relaxed_in": "r²SCAN", "starting_structure": "a calculated one from the Open Quantum Materials Database"}, "values": {"sites": {"Ta": {"Vzz_1e21_V_per_m2": 2.27, "asymmetry": 0.73, "isotope": "181Ta", "quadrupole_coupling_size_MHz": 174, "highest_NQR_line_MHz": 35.2}, "Ru1": {"Vzz_1e21_V_per_m2": -1.46, "asymmetry": 0.42, "Vzz_axis": "along c", "isotope": "101Ru", "quadrupole_coupling_size_MHz": 16.2, "highest_NQR_line_MHz": 4.71}, "Ru2": {"Vzz_1e21_V_per_m2": -3.17, "asymmetry": 0.17, "Vzz_axis": "along a", "isotope": "101Ru", "quadrupole_coupling_size_MHz": 35.2, "highest_NQR_line_MHz": 10.5}, "Ru3": {"Vzz_1e21_V_per_m2": -4.3, "asymmetry": 0.68, "Vzz_axis": "along b", "isotope": "101Ru", "quadrupole_coupling_size_MHz": 47.8, "highest_NQR_line_MHz": 13.3}}}, "ground_state": {"method": "r²SCAN", "program": "dft", "energy_above_hull_meV_per_atom": 90, "magnetic_order": "none"}, "notes_on_the_results": {"notes": ["By Löwdin's projections, Ru1's d orbitals hold 7.26 electrons, and dxy + dx²−y² − (dxz + dyz)/2 − dz² is +0.01, with z along the axis of Vzz; Ru2's d orbitals hold 7.28 electrons, and dxy + dx²−y² − (dxz + dyz)/2 − dz² is +0.04, with z along the axis of Vzz; Ru3's d orbitals hold 7.30 electrons, and dxy + dx²−y² − (dxz + dyz)/2 − dz² is +0.03, with z along the axis of Vzz. These counts move charge from anions to cations, so they compare only between sites with like neighbours, and to about 0.03 electron. A positive imbalance makes Vzz more positive, but uneven p orbitals, which aren't counted, often outweigh it.", "At Ta, a coarser mesh of k-points may change the gradient by up to a quarter, or by 0.04 × 10²¹ V/m² where it is small.", "The remaining notes are on the crystal's structure and ground state.", "Another structure of this formula, one from Alexandria in space group Pnma, lies 49 meV per atom below the crystal."]}, "run_times": {"this_property": ["r²SCAN single point with electric field gradients (6 atoms, 4,500 k-points): 19 s on 16 vCPUs (Intel Xeon).", "r²SCAN single point with electric field gradients (6 atoms, 2,080 k-points): 23 s on 4 vCPUs (Intel Xeon).", "r²SCAN single point (6 atoms, 972 k-points): 16 s on 4 vCPUs (Intel Xeon).", "Together these used 7.7 vCPU-minutes."]}}